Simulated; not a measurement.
{"formula": "Mg3Sn(CO3)4", "space_group": "R32", "property": "effective masses", "method": {"name": "r²SCAN without spin–orbit coupling or phonons, as the bare bands' conductivity masses, averaged over each edge's carriers at 300 K", "program": "The DFT code and BoltzTraP2 26.3.1"}, "notes": ["A carrier's mass is the harmonic mean over directions.", "The distance to the next band is the least at one k-point, among the states within 0.1 eV of the edge.", "Spin–orbit coupling on its heavy atoms can change the masses markedly.", "Coordinates of k are in the reciprocal axes of the conventional cell.", "The remaining notes are on the crystal's structure and ground state.", "The gap in r²SCAN is typically 20 to 30% too narrow, by our tests.", "With spin–orbit coupling a gap in r²SCAN is usually too narrow, so it needn't be nearer the real one than the gap without."], "caution": "Some of these results are doubtful; see the notes after them.", "values": {"electron_mass_mₑ": 3.2, "electron_masses_by_direction_mₑ": {"in the ab plane": 2.7, "along c": 5.1}, "electron_density_of_states_mass_mₑ": 5.1, "effective_density_of_conduction_states_at_300_K_per_cm3": 2.9e+20, "conduction_bottom_at": "near k = (0, 1, 0.08)", "distance_to_the_next_conduction_band_eV": 0.0, "hole_mass_mₑ": 5.9, "hole_masses_by_direction_mₑ": {"in the ab plane": 6.1, "along c": 5.5}, "hole_density_of_states_mass_mₑ": 8.7, "effective_density_of_valence_states_at_300_K_per_cm3": 6.5e+20, "valence_top_at": "near k = (0, 1, 0.08)", "distance_to_the_next_valence_band_eV": 0.82}, "structure": {"cell": {"a": 9.58, "c": 7.885}, "sites": [["Mg", "9d", 0.5465, 0, 0], ["Sn", "3a", 0, 0, 0], ["C", "3b", 0, 0, 0.5], ["C", "9e", 0.4536, 0, 0.5], ["O", "9e", 0.5884, 0, 0.5], ["O", "9e", 0.8655, 0, 0.5], ["O", "18f", 0.0113, 0.2122, 0.1902]], "relaxed_in": "r²SCAN", "starting_structure": "a calculated one from the Alexandria database"}, "ground_state": {"method": "r²SCAN", "program": "dft", "energy_above_hull_meV_per_atom": 59, "magnetic_order": "none"}, "notes_on_the_results": {"on_the_method": {"known_error": "We have no test on bands as narrow as its electrons' and holes', whose masses depend strongly on the functional, and whose real carriers often hop as small polarons."}}, "run_times": {"this_property": ["r²SCAN single point with band energies, 3 runs (20 atoms, 54 k-points): from 8 s (bands at 1 k-point) to 28 s (bands at 40 k-points) on 4 vCPUs (AMD EPYC), summing to 51 s.", "r²SCAN single point with band energies, 3 runs (20 atoms, 54 k-points): from 18 s (bands at 203 k-points) to 26 s (bands at 320 k-points) on 16 vCPUs (AMD EPYC), summing to 69 s.", "BoltzTraP2, band interpolation and Boltzmann transport (20 atoms, 3 bands, 233 irreducible k-points): 5 s on 4 vCPUs (AMD EPYC).", "Together these used 22 vCPU-minutes."]}}